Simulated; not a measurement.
{"formula": "C5H11N3S", "space_group": "P2_1/c", "property": "electric field gradients and quadrupole couplings", "method": {"name": "r²SCAN+rVV10", "program": "dft", "known_error": "In our tests on 74 crystals, 83 quadrupole couplings of various elements lay typically 10% from the measured ones, and within 25% four times in five, though small ones can be far off."}, "notes": ["The gradients are for atoms at rest. Vzz is the tensor's principal value of largest size. A coupling is the size of eQVzz/h, for the isotope's tabulated quadrupole moment Q (Stone, IAEA, INDC(NDS)-0833, 2021). A site's number counts its element's sites in the structure's order.", "Our tests had no ²H, and no ¹⁴N in a molecule. Where water or a CH₃, NH₃ or NH₄ group turns, a measured coupling is an average, and can be far smaller.", "The remaining notes are on the crystal's structure and ground state.", "In a crystal of molecules, the gap in r²SCAN+rVV10 was typically 35 to 45% narrower than by G₀W₀ in our tests."], "structure": {"cell": {"a": 6.548, "b": 8.913, "c": 13.075, "beta": 115.87}, "sites": [["C", "4e", 0.1098, 0.1545, 0.1328], ["C", "4e", 0.168, 0.0478, 0.3888], ["C", "4e", 0.1674, 0.5314, 0.7851], ["C", "4e", 0.1985, 0.502, 0.3962], ["C", "4e", 0.2731, 0.6256, 0.4869], ["H", "4e", 0.0467, 0.7149, 0.0156], ["H", "4e", 0.0947, 0.644, 0.7767], ["H", "4e", 0.1412, 0.0207, 0.6218], ["H", "4e", 0.1548, 0.6328, 0.1906], ["H", "4e", 0.1939, 0.1083, 0.9323], ["H", "4e", 0.257, 0.1548, 0.3994], ["H", "4e", 0.2652, -0.0187, 0.4651], ["H", "4e", 0.305, 0.4953, 0.3515], ["H", "4e", 0.3581, 0.581, 0.5731], ["H", "4e", 0.3411, 0.5414, 0.7946], ["H", "4e", 0.386, 0.7067, 0.4742], ["N", "4e", 0.032, 0.0489, 0.1812], ["N", "4e", 0.0577, 0.6949, 0.4674], ["N", "4e", 0.0569, 0.5772, 0.1175], ["S", "4e", 0.3749, 0.2269, 0.1887]], "relaxed_in": "r²SCAN+rVV10", "starting_structure": "a measured one from the Crystallography Open Database"}, "values": {"sites": {"C1": {"Vzz_1e21_V_per_m2": 2.65, "asymmetry": 0.53}, "C2": {"Vzz_1e21_V_per_m2": 2.21, "asymmetry": 0.44}, "C3": {"Vzz_1e21_V_per_m2": 3.13, "asymmetry": 0.33}, "C4": {"Vzz_1e21_V_per_m2": 3.08, "asymmetry": 0.34}, "C5": {"Vzz_1e21_V_per_m2": 2.76, "asymmetry": 0.4}, "H1": {"Vzz_1e21_V_per_m2": 2.28, "asymmetry": 0.22, "isotope": "2H", "quadrupole_coupling_size_MHz": 0.158, "highest_NQR_line_MHz": 0.127}, "H2": {"Vzz_1e21_V_per_m2": 2.69, "asymmetry": 0.07, "isotope": "2H", "quadrupole_coupling_size_MHz": 0.186, "highest_NQR_line_MHz": 0.143}, "H3": {"Vzz_1e21_V_per_m2": 3.36, "asymmetry": 0.13, "isotope": "2H", "quadrupole_coupling_size_MHz": 0.232, "highest_NQR_line_MHz": 0.182}, "H4": {"Vzz_1e21_V_per_m2": 3.6, "asymmetry": 0.11, "isotope": "2H", "quadrupole_coupling_size_MHz": 0.249, "highest_NQR_line_MHz": 0.194}, "H5": {"Vzz_1e21_V_per_m2": 2.64, "asymmetry": 0.05, "isotope": "2H", "quadrupole_coupling_size_MHz": 0.182, "highest_NQR_line_MHz": 0.139}, "H6": {"Vzz_1e21_V_per_m2": 2.7, "asymmetry": 0.06, "isotope": "2H", "quadrupole_coupling_size_MHz": 0.187, "highest_NQR_line_MHz": 0.143}, "H7": {"Vzz_1e21_V_per_m2": 2.72, "asymmetry": 0.05, "isotope": "2H", "quadrupole_coupling_size_MHz": 0.188, "highest_NQR_line_MHz": 0.143}, "H8": {"Vzz_1e21_V_per_m2": 2.68, "asymmetry": 0.07, "isotope": "2H", "quadrupole_coupling_size_MHz": 0.185, "highest_NQR_line_MHz": 0.142}, "H9": {"Vzz_1e21_V_per_m2": 2.7, "asymmetry": 0.06, "isotope": "2H", "quadrupole_coupling_size_MHz": 0.187, "highest_NQR_line_MHz": 0.143}, "H10": {"Vzz_1e21_V_per_m2": 2.62, "asymmetry": 0.06, "isotope": "2H", "quadrupole_coupling_size_MHz": 0.181, "highest_NQR_line_MHz": 0.138}, "H11": {"Vzz_1e21_V_per_m2": 2.6, "asymmetry": 0.05, "isotope": "2H", "quadrupole_coupling_size_MHz": 0.18, "highest_NQR_line_MHz": 0.137}, "N1": {"Vzz_1e21_V_per_m2": -9.55, "asymmetry": 0.07, "Vzz_axis": "at 87° to its shortest bond (to C)", "isotope": "14N", "quadrupole_coupling_size_MHz": 4.72, "highest_NQR_line_MHz": 3.62}, "N2": {"Vzz_1e21_V_per_m2": -7.77, "asymmetry": 0.53, "Vzz_axis": "at 85° to the line to its nearest atom, an H", "isotope": "14N", "quadrupole_coupling_size_MHz": 3.84, "highest_NQR_line_MHz": 3.38}, "N3": {"Vzz_1e21_V_per_m2": -8.73, "asymmetry": 0.24, "Vzz_axis": "at 67° to the line to its nearest atom, an H", "isotope": "14N", "quadrupole_coupling_size_MHz": 4.31, "highest_NQR_line_MHz": 3.49}, "S": {"Vzz_1e21_V_per_m2": 21.6, "asymmetry": 0.56, "isotope": "33S", "quadrupole_coupling_size_MHz": 36.2, "highest_NQR_line_MHz": 19.0}}}, "ground_state": {"method": "r²SCAN+rVV10", "program": "dft", "energy_above_hull_meV_per_atom": 135, "magnetic_order": "none"}, "notes_on_the_results": {"notes": ["By Löwdin's projections, N1's p orbital along the axis of Vzz holds 1.60 electrons, and the two across it 1.17 each on average; N2's p orbital along the axis of Vzz holds 1.61 electrons, and the two across it 1.23 each on average; N3's p orbital along the axis of Vzz holds 1.71 electrons, and the two across it 1.25 each on average. These counts move charge from anions to cations, so they compare only between sites with like neighbours, and to about 0.03 electron. In our tests such counts followed large changes of a gradient, but not always those of about 10%.", "The remaining notes are on the crystal's structure and ground state.", "Its volume ends 6% smaller and its cell's b ends 6% shorter than in the measured structure from which it began. The calculation leaves out thermal and zero-point expansion."]}, "run_times": {"this_property": ["r²SCAN+rVV10 single point with electric field gradients (80 atoms, 72 k-points): 34 s on 16 vCPUs (Intel Xeon).", "r²SCAN+rVV10 single point (80 atoms, 72 k-points): 58 s on 16 vCPUs (Intel Xeon).", "Together these used 25 vCPU-minutes."]}}